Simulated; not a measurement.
{"formula": "CaCoPtGe2", "space_group": "I-4m2", "property": "Bader charges", "method": {"name": "r²SCAN, with Bader's analysis of the density", "program": "our DFT code", "known_error": "In our tests on over 100 crystals, our DFT code's and VASP's mean charges of an element differed by 0.01 e in the median, and by about 0.3 e at most, in perchlorates, where our DFT code's match a calculation with all the electrons."}, "notes": ["A Bader charge is not an oxidation state: in a salt it's usually smaller, and in an alloy it also counts how the atoms share the space.", "Our own script averages the atoms' charges, and gives any maximum of the density on a bond between two like atoms of a non-metal or metalloid to those atoms.", "Electrons between the atoms, as in an electride, count as an atom's unless the density has a maximum there.", "The values leave out spin–orbit coupling.", "The remaining notes are on the crystal's structure and ground state.", "r²SCAN puts the magnetic metals Cr, Fe and Co too low in energy beside many of their compounds, so one that has been made can seem unstable, most of all where that element is among its competing phases.", "r²SCAN can give a metal moments that are too large, or that the real one lacks, and can choose the wrong order."], "structure": {"cell": {"a": 4.152, "c": 10.251}, "sites": [["Ca", "2a", 0, 0, 0], ["Co", "2c", 0, 0.5, 0.25], ["Pt", "2d", 0, 0.5, 0.75], ["Ge", "4e", 0, 0, 0.3742]], "relaxed_in": "r²SCAN", "starting_structure": "a calculated one from the Alexandria database"}, "values": {"mean_charges_e": {"Ca": 1.43, "Co": 0.03, "Pt": -1.13, "Ge": -0.16}, "mean_basin_volumes_Å3": {"Ca": 13.4, "Co": 14.4, "Pt": 23.1, "Ge": 18.7}}, "ground_state": {"method": "r²SCAN", "program": "our DFT code", "energy_above_hull_meV_per_atom": 7, "magnetic_order": "antiferromagnetic"}, "run_times": {"this_property": ["Our DFT code, r²SCAN single point with Bader charges (10 atoms, 560 k-points, spin-polarised): 69 s on 16 vCPUs (AMD EPYC)."]}}